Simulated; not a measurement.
{"formula": "PbCdOCl2", "space_group": "P2_1/c", "property": "large polarons", "method": {"name": "r²SCAN, by Fröhlich's model and Feynman's solution of it, from the band masses, the Born charges and the vibrations at Γ", "program": "dft", "known_error": "In our tests on six simple semiconductors and halides, the electrons' coupling lay within 20% of the value that follows from measurements in five (listed by Devreese, arXiv:cond-mat/0004497) and was half of it in CuCl (whose measured phonon we took from memory), and holes, edges of d or f bands and compounds of Pb, Bi or Po weren't tested."}, "notes": ["Spin–orbit coupling is left out. Where an edge is made of the levels of Pb, other than s levels, it can change that carrier's mass severalfold, and the other values change with the mass.", "Masses are in electron masses, at the polar phonons' energy from each band edge, and α is the Fröhlich coupling. The model leaves out short-range forces, which can trap a carrier whatever its α.", "Here k is in the reciprocal vectors of the cell that is given.", "The remaining notes are on the crystal's structure and ground state.", "The gap in r²SCAN is typically 20 to 30% too narrow, by our tests.", "With spin–orbit coupling a gap in r²SCAN is usually too narrow, so it needn't be nearer the real one than the gap without."], "caution": "Some of these results are doubtful; see the notes after them.", "structure": {"cell": {"a": 6.37, "b": 12.135, "c": 5.972, "beta": 95.63}, "sites": [["Pb", "4e", 0.1719, 0.1444, 0.3228], ["Cd", "4e", 0.4676, 0.6514, 0.6263], ["O", "4e", 0.3518, 0.2456, 0.5933], ["Cl", "4e", 0.0892, 0.6565, 0.7091], ["Cl", "4e", 0.3792, 0.5389, 0.2353]], "relaxed_in": "r²SCAN", "starting_structure": "a calculated one from the Open Quantum Materials Database"}, "values": {"electron_frohlich_coupling": 3.55, "electron_polaron_binding_meV": 104, "electron_polaron_mass_m_e": 1.8, "hole_frohlich_coupling": 7.43, "hole_polaron_binding_meV": null, "hole_polaron_mass_m_e": null, "mean_longitudinal_polar_phonon_meV": 28}, "ground_state": {"method": "r²SCAN", "program": "dft", "energy_above_hull_meV_per_atom": 1, "magnetic_order": "none"}, "notes_on_the_results": {"notes": ["ε∞ is 4.04 and ε₀ is 13.5, and 1/ε∞ − 1/ε₀, as a mean over directions, is 0.172. The longitudinal polar modes that screen most lie between 12 and 57 meV. One mean stands for them only roughly.", "Electrons, at the zone-boundary point k = (0.5, 0, 0): the conductivity mass is 0.77, and α uses ⟨√m⟩² = 0.80. Summed over the polar modes, α is 3.55, and with a mean phonon of 28 meV the length √(ħ/2mω) is 13.1 Å. The polaron is bound by 104 meV, and its mass is 1.8. Another valley at Γ, 0.13 eV further from the gap, is left out.", "Holes, at the zone-boundary point k = (0.5, 0, 0): the conductivity mass is 2.8, and α uses ⟨√m⟩² = 3.4. Summed over the polar modes, α is 7.43, and with a mean phonon of 28 meV the length √(ħ/2mω) is 6.3 Å. The polaron is bound by 245 meV, and its mass is 260. With the band's anisotropy, the coupling is taken to add to the polaron's mass as α = 9.61 would in a round band. By direction and band, the masses run from about 1.5 to 14 or more, so one mass stands for them only roughly. The polaron's binding and mass count as no value, since so strongly coupled a carrier may well trap itself and hop, which a large polaron's model doesn't describe."]}, "run_times": {"this_property": ["r²SCAN DFPT Γ-point phonons, permittivity and Born charges with their ground state (20 atoms, 24 k-points, further k-points of its own for the field's response): 65 s on 16 vCPUs (AMD EPYC).", "r²SCAN single point with band energies (20 atoms, 24 k-points, bands at 105 k-points): 24 s on 16 vCPUs (AMD EPYC).", "r²SCAN single point with band energies, 3 runs (20 atoms, 24 k-points, bands at 5 k-points): 17 to 25 s each on 4 vCPUs, summing to 66 s.", "Together these used 28 vCPU-minutes."]}}